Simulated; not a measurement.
{"formula": "LaNiC", "space_group": "P4_2/mmc", "property": "relaxed structure and formation energy", "method": {"name": "r²SCAN", "program": "dft", "known_error": "On alloys and other crystals with few anions or none in our tests, it missed measured formation enthalpies by 0.05 eV per atom and volumes by 1.5% on average. Its competing phases and elements may have used any of our builds. Put on one zero, their energies agreed within 0.13 meV per atom in nine of ten, but about one magnetic run in fifty ended in another state."}, "notes": ["A learned potential took the relaxation's first steps, and DFT finished it. No distortion of lower symmetry was looked for, except any that an order of spins or orbitals brings, so the crystal may be unstable against one.", "The hull is built from a list of measured and predicted phases of these elements, in the same method. Most of those were relaxed by a learned potential and then loosely by DFT, which in a few left the potential's cell as it was.", "In our tests the cohesive energies of 22 transition metals missed by 0.4 eV per atom on average, and a compound carries its elements' errors in proportion.", "The states at the Fermi level are averaged over about 0.1 eV.", "Our list of phases has no other structure of this formula, so none was compared."], "structure": {"cell": {"a": 3.679, "c": 7.662}, "sites": [["La", "2e", 0, 0, 0.25], ["Ni", "2b", 0.5, 0.5, 0], ["C", "2c", 0, 0.5, 0]], "relaxed_in": "r²SCAN", "before_relaxation": {"source": "a guess, made by putting other elements into a known structure and scaling its cell", "space_group": "P4_2/mmc", "cell": {"a": 3.758, "c": 7.275}, "sites": [["La", "2e", 0, 0, 0.25], ["Ni", "2b", 0.5, 0.5, 0], ["C", "2c", 0, 0.5, 0]]}}, "values": {"formation_energy_eV_per_atom": -0.333, "energy_above_hull_meV_per_atom": 0, "cohesive_energy_eV_per_atom": 5.73, "band_gap_eV": 0.0, "states_at_fermi_level_per_eV_per_atom": 0.37, "unenhanced_sommerfeld_coefficient_mJ_per_K2_per_mol_of_atoms": 0.87, "density_g_per_cm3": 6.71, "volume_Å3_per_atom": 17.29, "magnetic_order": "none", "dimensions_of_bonding": 3, "is_polar": false, "nearest_neighbours_Å": {"Ni–C": 1.84, "La–C": 2.66}, "neighbours": {"La": "4 C at 2.66 Å, 8 Ni at 3.23 Å and 4 La at 3.68 Å", "Ni": "2 C at 1.84 Å (180° apart) and 8 La at 3.23 Å", "C": "2 Ni at 1.84 Å (180° apart) and 4 La at 2.66 Å [CNi₂La₄ octahedron]"}, "shortest_distances_of_other_pairs_Å": {"Ni–Ni": 3.68}, "lowest_mixture_of_other_formulas": [{"formula": "LaNiC2", "space_group": "Amm2", "share_of_atoms": 0.667, "formation_energy_eV_per_atom": -0.342, "structure_is_from": "the Materials Project"}, {"formula": "LaNi", "space_group": "Cmcm", "share_of_atoms": 0.333, "formation_energy_eV_per_atom": -0.264, "structure_is_from": "the Materials Project"}], "energy_above_that_mixture_meV_per_atom": -17}, "notes_on_the_results": {"notes": ["Through its 4 C, La shares edges with 2 La, and corners with 8 La (La–C–La 88 to 180°). That count leaves out Ni.", "The formation energy is relative to double hcp La, ferromagnetic fcc Ni and graphite.", "No lower state came from starting with parallel or opposed spins."]}, "run_times": {"relaxation_and_ground_state": ["The learned potential PET-OMat, first guess at the structure, which DFT may not use (6 atoms): 11 s on 4 vCPUs (AMD EPYC).", "r²SCAN single point, 13 runs: from 5 s (6 atoms, 294 k-points, light settings) to 19 s (12 atoms, 192 k-points, spin-polarised, light settings) on 4 vCPUs (AMD EPYC), summing to 2.3 min.", "r²SCAN relaxation (6 atoms, 384 k-points, 4 steps): 13 s on 4 vCPUs (AMD EPYC).", "r²SCAN single point with band energies (6 atoms, 432 k-points, bands at 205 k-points): 15 s on 4 vCPUs (AMD EPYC).", "Together these used 12 vCPU-minutes."]}}